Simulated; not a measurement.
{"material": "amorphous N₅₀Si₄₀H₁₀ at 2.869 g/cm³", "nominal_atomic_percent": {"H": 10.0, "N": 50.0, "Si": 40.0}, "how_its_cells_were_made": "Learned potentials (NEPs) cooled 6 melts of about 110 atoms (starting temperature 4000 K) at 8.8 to 35 K/ps, at the stated density. Of several coolings of each, the amorphous one of lowest energy was annealed by the learned potential PET-MAD. The amorphous ones were 3 from NEP89 and 3 from the NEP fitted to PBEsol. VASP, in r²SCAN+rVV10 without spin, then relaxed each glass's atoms at 0 K. Springs hindered gas molecules from forming while it was hot. The density is an input. So fast a quench leaves far more dangling bonds than a real film has, and the composition may really crystallise or unmix.", "cell": "Number 4 of 6. One cell's values scatter about the glass's.", "atoms_in_the_cell": {"H": 11, "N": 55, "Si": 44}, "structure": {"method": "A learned potential's quench, last relaxed in r²SCAN+rVV10 by our DFT code.", "cubic_cell_side_angstrom": 10.53, "positions_angstrom": {"H": [[7.82, 1.55, 6.66], [6.55, 0.72, 0.95], [0.45, 7.78, 3.4], [8.33, 4.6, 8.46], [5.09, 9.71, 1.01], [8.82, 3.44, 6.97], [0.58, 1.07, 3.43], [2.65, 1.26, 2.44], [7.12, 6.39, 9.26], [0.37, 3.35, 6.74], [10.33, 7.85, 8.78]], "N": [[7.85, 9.55, 2.3], [1.22, 3.53, 3.29], [9.84, 10.01, 4.2], [0.71, 7.74, 9.22], [4.24, 3.57, 3.47], [5.36, 3.71, 0.78], [1.64, 8.81, 6.74], [2.66, 3.82, 0.88], [8.03, 3.87, 0.29], [5.45, 5.82, 4.85], [6.46, 0.97, 10.5], [1.01, 3.38, 7.53], [1.96, 6.6, 0.68], [2.82, 1.78, 4.91], [6.32, 2.96, 8.72], [6.32, 8.01, 7.02], [2.41, 4.51, 5.46], [1.56, 6.08, 7.04], [6.93, 9.48, 4.69], [10.36, 0.11, 7.4], [4.47, 10.4, 3.37], [5.43, 5.48, 7.65], [1.19, 1.48, 0.94], [9.17, 8.17, 6.27], [0.06, 6.0, 4.73], [6.52, 3.51, 5.74], [0.98, 9.24, 1.43], [4.93, 9.9, 8.71], [8.3, 7.16, 3.63], [3.6, 7.56, 8.06], [3.95, 3.2, 7.09], [5.35, 1.02, 5.79], [7.69, 10.19, 8.22], [9.17, 3.73, 4.52], [9.48, 2.59, 2.05], [2.92, 0.66, 7.41], [9.61, 10.23, 10.28], [5.4, 7.93, 3.11], [4.24, 9.15, 5.84], [7.14, 6.21, 1.32], [4.02, 5.84, 2.31], [2.0, 9.73, 4.09], [1.87, 10.32, 9.42], [4.81, 6.75, 10.34], [9.33, 2.2, 8.98], [3.84, 1.71, 10.01], [7.07, 8.72, 10.41], [2.9, 5.02, 8.96], [9.48, 7.63, 0.93], [7.93, 5.84, 6.06], [2.84, 7.13, 4.63], [7.64, 1.47, 4.05], [9.73, 5.2, 2.18], [6.96, 3.95, 2.98], [0.24, 4.32, 10.24]], "Si": [[3.51, 0.35, 9.01], [6.55, 7.05, 10.44], [5.45, 2.37, 10.17], [4.49, 9.08, 2.18], [6.28, 6.36, 6.4], [8.71, 6.55, 2.04], [5.72, 4.22, 4.2], [8.25, 4.19, 5.87], [1.85, 7.5, 7.88], [0.77, 10.48, 0.26], [4.23, 6.14, 8.8], [1.69, 6.03, 5.37], [2.67, 3.37, 4.28], [0.57, 2.13, 2.44], [3.61, 7.05, 1.12], [6.86, 1.76, 5.6], [0.65, 7.74, 0.44], [6.81, 4.48, 1.32], [2.36, 4.44, 7.26], [9.09, 6.85, 5.19], [3.76, 1.68, 6.35], [0.63, 9.21, 3.2], [9.6, 4.0, 0.95], [0.44, 2.97, 9.07], [4.36, 6.66, 3.81], [1.88, 5.03, 10.43], [4.03, 4.18, 1.83], [2.28, 2.4, 10.46], [8.21, 10.41, 3.78], [7.99, 3.36, 9.19], [8.56, 9.12, 0.7], [9.65, 9.86, 5.96], [7.7, 9.14, 6.72], [5.28, 10.09, 4.86], [4.74, 8.69, 7.44], [9.18, 0.45, 8.71], [10.41, 4.63, 3.69], [8.3, 2.88, 3.31], [6.48, 10.07, 9.47], [7.05, 8.31, 3.36], [5.48, 3.77, 7.43], [1.48, 10.29, 7.68], [2.94, 0.59, 3.69], [2.66, 8.71, 5.32]]}}, "density": {"method": "It's an input.", "g_per_cm3": 2.87}, "pressure": {"method": "The static pressure at that density, in r²SCAN+rVV10 by our DFT code.", "known_error": "It was within 1.5 GPa of VASP's in 19 films. It depends on the quench, and isn't a prediction of a deposited film's stress.", "gpa": -2.9}, "thermal_conductivity": {"method": "Calculated by the harmonic theory of Allen and Feldman, in r²SCAN+rVV10 without spin, by our plane-wave PAW DFT code. That relaxed the cell's atoms again at its volume, to 0.003 eV/Å, and found its force constants by perturbation theory, at 500 eV and the k-point (¼, ¼, ¼). They were interpolated to 4×4×4 wavevectors, with the long-ranged forces of the Born charges. A mode's diffusivity sums its couplings to the others by the heat flux, and we gave that sum's delta function a Gaussian's standard deviation of 1.8 meV, which is four spacings of the lower half of the modes. The modes have Bose–Einstein statistics, and the structure is frozen at every temperature. Anharmonicity, the long free paths of sound waves, any electrons' heat and a film's interfaces are left out.", "known_error": "It failed its check, and can read far too low. For 17 films of silicon nitride, silicon and carbon at room temperature, it gave a median 0.7 of the measured value, and 0.4 to 1.0 for eight in ten. It told them apart no better than one constant does. Hydrogenated silicon came out at a third of the measured value, and a bulk diamond-like carbon at under a tenth. Three carbon films read 0.8 to 1.5 at room temperature, and 0.4 to 0.9 at 100 K.", "cautions": ["Some of these results are doubtful; see the notes after them."], "at_300_k_w_per_m_k": 1.41, "along_x_y_and_z_at_300_k_w_per_m_k": [1.52, 1.45, 1.26], "by_temperature_w_per_m_k": {"100 K": 0.506, "150 K": 0.829, "200 K": 1.08, "250 K": 1.27, "300 K": 1.41, "400 K": 1.6, "500 K": 1.71, "600 K": 1.78}, "notes_on_the_results": {"cautions": ["In this cell, halving or doubling the Gaussian changes the value at 100 K by 21%."]}}, "dielectric_response": {"method": "Perturbation theory in r²SCAN+rVV10 by our DFT code, on a shifted 2×2×2 mesh, with the ions' part from the harmonic modes at Γ. One soft mode can dominate that part in a cell.", "known_error": "These weren't checked against measurements, and defect levels in a quenched cell's gap can inflate them. In 16 cells the electronic constant was a median 7% above that of a method in VASP, and the static one 11%.", "electronic_dielectric_constant": 4.26, "static_dielectric_constant": 8.13, "mean_born_charges_e": {"H": -0.23, "N": -2.49, "Si": 3.17}}, "run_times": ["r²SCAN+rVV10 relaxation, perturbation theory with a field and Allen–Feldman sums in our DFT code (110 atoms): 614 s on 16 vCPUs (AMD EPYC)."]}